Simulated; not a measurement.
{"formula": "Sr3Cu2Cd2P4", "space_group": "P-3m1", "property": "spin–orbit splittings at the band edges", "method": {"name": "r²SCAN with spin–orbit coupling", "program": "dft", "known_error": "In our tests on 11 semiconductors with no atom heavier than tellurium, r²SCAN's split-off energies were typically 5% under the measured ones (in Carrier and Wei, arXiv:cond-mat/0403409), while its gaps are usually too narrow, and its spin splittings have had only one test against measurement (Sakano et al., arXiv:1205.3005)."}, "notes": ["The bands, and so the gap, were made self-consistent with spin–orbit coupling, with no atom moved.", "The crystal has an inversion, which with time reversal keeps every level twofold, so no band's spins are split."], "structure": {"cell": {"a": 4.218, "c": 15.802}, "sites": [["Sr", "1a", 0, 0, 0], ["Sr", "2c", 0, 0, 0.2643], ["Cu", "2d", "1/3", "2/3", 0.1329], ["Cd", "2d", "1/3", "2/3", 0.5621], ["P", "2d", "1/3", "2/3", 0.3838], ["P", "2d", "1/3", "2/3", 0.8678]], "relaxed_in": "r²SCAN", "starting_structure": "a calculated one, made by putting other elements into a structure from the Materials Project or the Crystallography Open Database and relaxing it with the learned potential PET-OMat"}, "values": {"r²SCAN_gap_without_the_coupling_eV": 0.51, "r²SCAN_gap_with_the_coupling_eV": 0.49, "valence_top_at": "Γ", "conduction_bottom_at": "L", "valence_spin_splitting_meV": 0, "valence_spin_splitting_coefficient_α_eV_Å": 0, "conduction_spin_splitting_meV": 0, "conduction_spin_splitting_coefficient_α_eV_Å": 0}, "ground_state": {"method": "r²SCAN", "program": "dft", "energy_above_hull_meV_per_atom": 17, "magnetic_order": "none"}, "notes_on_the_results": {"notes": ["Without the coupling, neither edge is a threefold level that lies clear of the other bands, so no split-off energy is given.", "The remaining notes are on the crystal's structure and ground state.", "At its size, the gap in r²SCAN is typically 20 to 40% too narrow, by our tests, and can be under half the real one."]}, "run_times": {"this_property": ["r²SCAN+SOC single point with band energies (11 atoms, 98 k-points, with a search for the band edges over many further k-points): 13 s on 16 vCPUs (Intel Xeon)."]}}